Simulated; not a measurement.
{"formula": "Sr2TiO4", "space_group": "I4/mmm", "property": "the gap and the moments in a hybrid functional", "method": {"name": "a hybrid functional, starting from the crystal as relaxed in r²SCAN", "program": "dft", "settings": {"hybrid": "r2SCAN0"}, "run_in": "r²SCAN0", "as_run": ["The DFT code calculated the crystal as relaxed in r²SCAN, with no atom moved, in r²SCAN0, which has 25% exact exchange at every range, with the rest of exchange and correlation from r²SCAN."], "in_general": "Bands and any moments are made self-consistent in the hybrid from the ground state's magnetic order, with atoms held and without spin–orbit coupling. The less a crystal screens, the more exact exchange it needs. In our tests against 125 nonmagnetic solids' measured gaps, HSE06 was mostly nearer where PBE0 gave under 5 eV, which averaged 0.5 too wide. PBE0 was nearer above. Beyond 6.5 eV both fell short. The DFT code gives the levels and the moments, and our own scripts find the band edges among them."}, "notes": ["The DFT code calculated the crystal as relaxed in r²SCAN, with no atom moved, in r²SCAN0, which has 25% exact exchange at every range, with the rest of exchange and correlation from r²SCAN."], "values": {"band_gap_by_r²SCAN0_in_eV": 4.57}, "structure": {"cell": {"a": 3.889, "c": 12.586}, "sites": [["Sr", "4e", 0, 0, 0.3547], ["Ti", "2a", 0, 0, 0], ["O", "4c", 0, 0.5, 0], ["O", "4e", 0, 0, 0.1578]], "relaxed_in": "r²SCAN", "starting_structure": "a measured one from the Crystallography Open Database"}, "notes_on_the_results": {"notes": ["Band gap (r²SCAN0): 4.57 eV, indirect, from the zone-boundary point k = (0.5, 0.5, 0) to Γ. The least direct gap is 4.75 eV, at Γ. r²SCAN's own gap is 2.43 eV, and its least direct gap is 2.59 eV. Here k is in the reciprocal axes of the conventional cell."]}, "run_times": {"this_calculation": ["r²SCAN0 single point with band energies (7 atoms, 147 k-points, bands at 7 k-points): 60 s on 16 vCPUs (AMD EPYC)."]}}